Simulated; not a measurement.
{"formula": "RbAgAc2F8", "space_group": "Pmmm", "property": "band gap", "method": {"name": "HSE06, without phonons or spin–orbit coupling, but for the values that name the coupling", "program": "dft"}, "notes": ["The change that spin–orbit coupling makes to the gap is from HSE06 made self-consistent with it.", "Coordinates of k are in the reciprocal axes of the conventional cell."], "structure": {"cell": {"a": 4.234, "b": 6.137, "c": 8.428}, "sites": [["Rb", "1a", 0, 0, 0], ["Ag", "1c", 0, 0, 0.5], ["Ac", "2t", 0.5, 0.5, 0.2553], ["F", "2o", 0.5, 0.2851, 0], ["F", "2p", 0.5, 0.2673, 0.5], ["F", "4u", 0, 0.2766, 0.2635]], "relaxed_in": "r²SCAN", "starting_structure": "a calculated one from the Alexandria database"}, "values": {"band_gap_eV": 5.41, "gap_type": "direct", "valence_top_at": "Γ", "conduction_bottom_at": "Γ", "least_direct_gap_eV": 5.41, "band_gap_with_spin_orbit_eV": 5.25, "least_direct_gap_with_spin_orbit_eV": 5.25}, "ground_state": {"method": "r²SCAN", "program": "dft", "energy_above_hull_meV_per_atom": 67, "band_gap_eV": 3.85, "band_gap_with_spin_orbit_eV": 3.69, "magnetic_order": "none"}, "notes_on_the_results": {"notes": ["The valence bands are as high at the zone-boundary point k = (0, 0, 0.5), to within 0.01 eV.", "The remaining notes are on the crystal's structure and ground state.", "The crystal's relaxation began in space group P2/m with 12 atoms in the primitive cell, and ended within 0.03 Å of the higher symmetry of space group Pmmm."], "on_the_method": {"known_error": "In our tests on ten ionic halides to which it gave 4 to 6 eV, HSE06 was 1.1 to 2.6 eV narrower than the measured band gap."}}, "run_times": {"this_property": ["HSE06 single point with band energies, 2 runs (12 atoms): 13 s (18 k-points, bands at 1 k-point) and 27 s (45 k-points, bands at 7 k-points) on 16 vCPUs (Intel Xeon).", "HSE06+SOC single point with band energies (12 atoms, 18 k-points, bands at 1 k-point): 4.2 min on 32 vCPUs (Intel Xeon).", "Together these used 2.4 vCPU-hours."]}}